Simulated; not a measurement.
{"title": "HF replacing OCH₃ on (*O)₃Si(OCH₃), with H₂O as the proton's relay, on α-cristobalite SiO₂(101) with 4.9 OCH₃ per nm²", "sort": "exchange of an end group", "process": "chemical etching, by neutral molecules or atoms in a vacuum, with no ions, light or solvent", "equation": "(*O)₃Si(OCH₃) + HF(g) + H₂O(g) → (*O)₃SiF + CH₃OH(g) + H₂O(g)", "notation": "A star marks an atom that is bound to the rest of the solid, a dot a dangling bond, and (g) one molecule or atom in the gas.", "surface": "α-cristobalite SiO₂(101) with 4.9 OCH₃ per nm².", "molecules": ["HF, hydrogen fluoride", "H₂O, water"], "series": [{"series": "A molecule breaks one of a surface atom's bonds (the etchant: HF; the surface: α-cristobalite SiO₂(101) with 4.9 OCH₃ per nm²; the site: 1; the bond: to OCH₃; the atom's end groups: (OCH₃); the atom's bonds to the solid: 3)", "what_changes": "the proton's relay", "here": "H₂O"}, {"series": "A molecule breaks one of a surface atom's bonds (the etchant: HF; the proton's relay: H₂O; the atom's end groups: (OCH₃); the atom's bonds to the solid: 3; the kind of bond: an end group's)", "what_changes": "the surface and its site", "here": "α-cristobalite SiO₂(101) with 4.9 OCH₃ per nm²; site 1; (*O)₃Si(OCH₃); bond to OCH₃"}], "method": {"slab": "The slab was cut from the bulk crystal, with two sheets of tetrahedra. Its lowest layers are held at the bulk's places, and their cut bonds are capped with H. Its top was annealed with the learned potential PET-MAD-S 1.6, and r²SCAN+rVV10 then chose among several forms. For this record DFT relaxed all but the 40 held atoms of the slab's 136 (Si₃₂C₈H₃₂O₆₄), in a periodic cell of 12.86 by 12.86 Å at 99° (1.63 nm²) that is 25 Å high. The cell's sides and the held atoms' places were set beforehand, with our DFT code, another plane-wave PAW code.", "dft": "Plane-wave PAW DFT in VASP 6.6.1, with a cutoff of 500 eV, the Γ point alone, Gaussian smearing of 0.01 eV and a dipole correction. Each gas is one molecule in a box, at the same cutoff. The PAW datasets are VASP's C_GW_new, F_GW_new, H_GW, O_GW_new and Si, whose projectors are applied in real space on slabs. Structures were converged on r²SCAN+rVV10's own forces, to 0.03 eV/Å unless a doubt says otherwise, by our optimiser, in which a learned potential only chooses the next point. Each energy is then a single point from a fresh start, with its total moment held at a whole number. Where a closed shell on a slab had orbitals that polarise easily, or a narrow gap, a start with opposed moments was tried too, and a triplet if that won, if the gap was narrow or, in r²SCAN+rVV10, if one atom had filled and empty levels close together. A molecule with a small gap was tried at other total moments. Other methods began from r²SCAN+rVV10's moments, and on a slab kept an open shell's total. The lowest state is given, and that search can miss a lower one. The values in HSE06-D3(BJ), rev-vdW-DF2 and RPBE are such single points on r²SCAN+rVV10's structures, and not those methods' own minima or saddles. RPBE has no dispersion term, so can put a state that dispersion binds, as it does a large adsorbed molecule, far too high. Short launches in RPBE start each run, seed its spins, and print the charges of r²SCAN+rVV10's orbitals, which they then hold still. Their energies and forces, of which VASP can warn, aren't used. HSE06's exact exchange is on VASP's coarser grid (PRECFOCK = Fast), which by an estimate puts about 1% of such cases off by 0.02 to 0.05 eV, or over 10% of a small value.", "search": "Paths were searched with the potential PET-MAD (PET-MAD-S 1.6, learned from r²SCAN without spin), with D3(BJ) added. From 1 choice of reacting atoms it relaxed 178 poses with the bonds half made, tried to climb from 26 of them to saddles, and drove the bonds from 16 other starts, and found 42 paths, repeats included. 5 of the lowest paths were then tried in DFT. The record gives one that runs downhill from the gas if there is one, and otherwise the lowest, preferring those without side reactions. Each saddle has a negative curvature in DFT, and was followed down on both sides. A lower path, or another reaction altogether, may exist. Any barrier between the gas and the path's start wasn't searched for in DFT. Beside those counts, a second search from 38 new starts, with another learned potential, offered DFT two further paths. The path that is given came from it. The lowest product was also sought by a second search, from new starts. Adsorbed forms were then sought again, by 234 relaxations on PET-MAD, this time also keeping those in which a proton passes to a base. DFT relaxed none of the new forms.", "clusters": "A value “on a cluster” is the slab's in HSE06-D3(BJ), plus the named method's less HSE06-D3(BJ)'s on CH9FO5Si, which is cut from each structure around the reacting atoms, with H on its 3 cut bonds. A gas is its own cluster. Those runs are PySCF's, all-electron and scalar-relativistic (X2C), with density fitting and no counterpoise correction. The functionals are in x2c-TZVPPall with added diffuse functions, and the VV10 and rVV10 terms are evaluated on densities that were converged without them. CCSD(T) is on restricted Hartree–Fock orbitals in x2c-TZVPPall, with a frozen core, and without the empty natural orbitals that MP2 and HSE06 hardly fill. MP2 adds those orbitals and the step to x2c-QZVPPall with diffuse functions, without extrapolating. Whatever the cluster leaves out, such as most of a molecule's binding by dispersion, stays the hybrid's. As a test of the cut, the change from r²SCAN+rVV10 to HSE06-D3(BJ) in the barrier differs by 0.00 eV between cluster and slab, or 0% of that value. In six steps of deposition, ωB97M-V's values on a cluster lay a mean 0.07 eV (6%) from its values on the whole slab in our DFT code, mostly binding more, and 0.19 eV (25%) for one adsorption.", "zero_point_terms": "They are harmonic, from the vibrations of 14 atoms at and around the reacting bonds, with all the others held. DFT's are from central differences of 0.03 Å, which soften the turning of an X–H, so that a free H₂'s or HF's reads up to about 200i cm⁻¹. "}, "known_errors": ["Where 17 saddles from the same search were set against experiments, mostly for small molecules on silicon and metals, r²SCAN+rVV10's energy from the gas was off by 0.38 eV on average (70% of their mean size), and too low in 16. Against seven measured activation energies of eliminations from silanes, halodisilanes and germanes in the gas, r²SCAN+rVV10 with zero-point terms was off by 0.18 eV on average (8%), and missed our mark on the changes between like reactions (0.28 eV off, or about 100% of their mean size). On those molecules ωB97M-V (7%) and CCSD(T) (5%) met our marks. The highest step of one atom's removal didn't predict the measured activation energies of eight whole etches of Si and SiO₂, and missed our mark. Three of those, all by halogens or their atoms, had a stage for which no path to a stable product was found, and the other five were off by 0.8 eV on average (about 80%). These checks, and any counts of repeated searches, are from calculations in our DFT code, another code. The quickest 26 of 28 steps that were searched afresh in both codes had the same sort of outcome, though in one a search found only a part of the path. Their r²SCAN+rVV10 barriers and other energies differed by a mean 0.018 eV (under 2%), and by at most 0.05 eV but for two reaction energies (0.13 and 0.28 eV), whose searches probably found different products. The other 2 weren't compared.", "In a random 44 steps with a whole barrier, a harder search from another seed moved that by a mean 0.04 eV (3%), and lowered no highest saddle by over 0.05 eV, but in two it found only a barrier 0.3 or 0.5 eV (5 or 48%) higher. Of eight with a partial or stray path, it lowered one by 1.05 eV (75% of those barriers' mean). Of 11 with no barrier, it gave a saddle in one. ", "Energies are electronic ones, extrapolated to no smearing, with no zero-point, thermal or entropy terms and no spin–orbit coupling. They hold for this slab and coverage, and the slab's size wasn't varied for this case.", "A lower adsorbed form may still lie nearby. "], "reacting_bonds": {"mechanism_searched": "The reacting Si atom gains F, and the O atom from which it parts gains H. The proton goes by way of H₂O, which takes it and gives up one of its own.", "site_and_mechanism": "by a relay", "bonds_to_form": ["Si81–F137", "O139–H138", "O117–H140"], "bonds_to_break": ["F137–H138", "O139–H140", "Si81–O117"]}, "outcome": "Two saddles were found on the path. The step's largest rise is from the path's start to the products apart.", "values": [{"quantity": "barrier", "definition": "The energy of saddle 1 less that of the path's start. It's the path's largest rise from a minimum to a later saddle. Each method takes its own largest such value, among the sound states that it calculated, so in RPBE it's from the path's start to saddle 2.", "eV": {"r²SCAN+rVV10": 0.86, "CCSD(T) on a cluster": 1.12, "HSE06-D3(BJ)": 1.06, "rev-vdW-DF2": 0.87, "RPBE": 1.37, "ωB97M-V on a cluster": 1.0}, "agreement": "The slab's 3 methods with dispersion span 0.20 eV, or 23% of r²SCAN+rVV10's value.", "zero_point_term_to_add_eV": {"r²SCAN+rVV10": -0.03}}, {"quantity": "saddle's energy from the gas", "definition": "The energy of saddle 1 less that of the reactants apart. It's negative where the saddle lies below the gas's level. Each method takes its own largest such value, among the sound states that it calculated, so in RPBE it's from the reactants apart to saddle 2.", "eV": {"r²SCAN+rVV10": -0.35, "CCSD(T) on a cluster": 0.12, "HSE06-D3(BJ)": -0.03, "rev-vdW-DF2": -0.24, "RPBE": 0.81, "ωB97M-V on a cluster": -0.05}, "agreement": "The slab's 3 methods with dispersion agree on the sign, and span 0.32 eV, or 91% of r²SCAN+rVV10's value. RPBE, without dispersion, has the opposite sign to r²SCAN+rVV10. CCSD(T) on a cluster has the opposite sign to r²SCAN+rVV10.", "zero_point_term_to_add_eV": {"r²SCAN+rVV10": 0.17}}, {"quantity": "reverse barrier", "definition": "The energy of saddle 1 less that of the path's end. It's the largest such rise on the way back from the path's end. Each method takes its own largest such value, among the sound states that it calculated, so in RPBE it's from the path's end to saddle 2.", "eV": {"r²SCAN+rVV10": 0.17, "CCSD(T) on a cluster": 0.35, "HSE06-D3(BJ)": 0.2, "rev-vdW-DF2": 0.01, "RPBE": 0.06, "ωB97M-V on a cluster": 0.24}, "agreement": "The slab's 3 methods with dispersion span 0.19 eV, or 112% of r²SCAN+rVV10's value.", "zero_point_term_to_add_eV": {"r²SCAN+rVV10": -0.08}}, {"quantity": "largest rise", "definition": "Each method's own largest rise from one state to a later one, between the reactants and the products, among the states that it calculated. In r²SCAN+rVV10 it's from the path's start to the products apart.", "eV": {"r²SCAN+rVV10": 1.05, "CCSD(T) on a cluster": 1.12, "HSE06-D3(BJ)": 1.06, "rev-vdW-DF2": 0.99, "RPBE": 1.37, "ωB97M-V on a cluster": 1.0}, "agreement": "The slab's 3 methods with dispersion span 0.07 eV, or 7% of r²SCAN+rVV10's value.", "zero_point_term_to_add_eV": {"r²SCAN+rVV10": -0.15}}, {"quantity": "adsorption energy", "definition": "The energy of the path's start less that of the reactants apart. It's negative where the gas binds, before it reacts. Only places near the reacting sites were searched.", "eV": {"r²SCAN+rVV10": -1.21, "CCSD(T) on a cluster": -1.0, "HSE06-D3(BJ)": -1.1, "rev-vdW-DF2": -1.11, "RPBE": -0.57, "ωB97M-V on a cluster": -1.05}, "agreement": "The slab's 3 methods with dispersion agree on the sign, and span 0.11 eV, or 9% of r²SCAN+rVV10's value. RPBE, without dispersion, has the same sign as r²SCAN+rVV10.", "zero_point_term_to_add_eV": {"r²SCAN+rVV10": 0.19}}, {"quantity": "reaction energy", "definition": "The energy of the products apart less that of the reactants apart. It's negative where the step releases energy. The surface after was relaxed from this path's end, and may not be in its lowest form.", "eV": {"r²SCAN+rVV10": -0.16, "CCSD(T) on a cluster": -0.13, "HSE06-D3(BJ)": -0.13, "rev-vdW-DF2": -0.12, "RPBE": -0.53, "ωB97M-V on a cluster": -0.13}, "agreement": "The slab's 3 methods with dispersion agree on the sign, and span 0.04 eV, or 25% of r²SCAN+rVV10's value. RPBE, without dispersion, has the same sign as r²SCAN+rVV10.", "zero_point_term_to_add_eV": {"r²SCAN+rVV10": 0.05}}, {"quantity": "reaction energy to the lowest product found", "definition": "The same equation's energy, to the lowest product of a separate search over sites and conformers, which a learned potential proposed and DFT relaxed. No path to that product was calculated. This case's series take this value. Its route or site: by a relay. In it Si81 is bonded to F137, O57, O78 and O85; F137 is bonded to Si81.", "eV": {"r²SCAN+rVV10": -0.29, "HSE06-D3(BJ)": -0.25, "rev-vdW-DF2": -0.24, "RPBE": -0.57}, "agreement": "The slab's 3 methods with dispersion agree on the sign, and span 0.05 eV, or 17% of r²SCAN+rVV10's value. RPBE, without dispersion, has the same sign as r²SCAN+rVV10."}, {"quantity": "reaction energy before anything leaves", "definition": "The energy of the path's end less that of the reactants apart.", "eV": {"r²SCAN+rVV10": -0.52, "CCSD(T) on a cluster": -0.23, "HSE06-D3(BJ)": -0.24, "rev-vdW-DF2": -0.25, "RPBE": 0.75, "ωB97M-V on a cluster": -0.29}, "agreement": "The slab's 3 methods with dispersion agree on the sign, and span 0.28 eV, or 54% of r²SCAN+rVV10's value. RPBE, without dispersion, has the opposite sign to r²SCAN+rVV10.", "zero_point_term_to_add_eV": {"r²SCAN+rVV10": 0.24}}, {"quantity": "desorption energy of what leaves", "definition": "The energy of the products apart less that of the path's end. It includes the surface's relaxation afterwards, and no barrier to it was searched for.", "eV": {"r²SCAN+rVV10": 0.36, "CCSD(T) on a cluster": 0.11, "HSE06-D3(BJ)": 0.11, "rev-vdW-DF2": 0.13, "RPBE": -1.28, "ωB97M-V on a cluster": 0.16}, "agreement": "The slab's 3 methods with dispersion agree on the sign, and span 0.25 eV, or 69% of r²SCAN+rVV10's value. RPBE, without dispersion, has the opposite sign to r²SCAN+rVV10.", "zero_point_term_to_add_eV": {"r²SCAN+rVV10": -0.2}}], "rate_constants": {"about": "log₁₀ of rates in s⁻¹ over one saddle at one site, by harmonic transition-state theory. Each takes its method's energies, and r²SCAN+rVV10's quantum vibrations of the atoms that the zero-point terms cover, with those under 50 cm⁻¹ raised to that. The spread is that of the methods with dispersion. It isn't the whole error, since tunnelling, other paths, anharmonic motion and the other atoms' entropy are left out. None is given where a barrier is too low for the theory, or from a molecule that the method binds by under 3kT. They haven't been checked against measurements, and aren't rates of growth or etching.", "tables": [{"of": "From the path's start over saddle 1. The molecule can desorb instead, so this doesn't rank gases by how readily they react. The products lie above this saddle, so the whole step can be far slower.", "rates": [{"celsius": 25, "log10_per_second": {"r²SCAN+rVV10": -2.5, "CCSD(T) on a cluster": -7.0, "HSE06-D3(BJ)": -6.0, "rev-vdW-DF2": -2.8, "RPBE": -10.8, "ωB97M-V on a cluster": -5.0}, "spread_in_decades": 4.5}, {"celsius": 250, "log10_per_second": {"r²SCAN+rVV10": 3.3, "CCSD(T) on a cluster": 0.7, "HSE06-D3(BJ)": 1.3, "rev-vdW-DF2": 3.1, "RPBE": -1.4, "ωB97M-V on a cluster": 1.9}, "spread_in_decades": 2.6}, {"celsius": 600, "log10_per_second": {"r²SCAN+rVV10": 6.3, "CCSD(T) on a cluster": 4.8, "HSE06-D3(BJ)": 5.1, "rev-vdW-DF2": 6.2, "RPBE": 3.5, "ωB97M-V on a cluster": 5.5}, "spread_in_decades": 1.5}]}, {"of": "Backwards from the path's end over saddle 1. The molecule can desorb instead, so this doesn't rank gases by how readily they react.", "rates": [{"celsius": 25, "log10_per_second": {"r²SCAN+rVV10": 10.9, "CCSD(T) on a cluster": null, "HSE06-D3(BJ)": null, "rev-vdW-DF2": null, "RPBE": null, "ωB97M-V on a cluster": null}}, {"celsius": 250, "log10_per_second": {"r²SCAN+rVV10": 11.4, "CCSD(T) on a cluster": null, "HSE06-D3(BJ)": null, "rev-vdW-DF2": null, "RPBE": null, "ωB97M-V on a cluster": null}}]}]}, "notes": ["Where two minima follow each other on the path, the saddle between them wasn't located. They can differ in conformation or in bonding."], "states": {"about": "All of these are r²SCAN+rVV10's, unless a key names another method. An atom's number is its place in the cell, and a bonded neighbour is any atom within about 1.3 times the sum of the covalent radii, which at a saddle can be a mere contact. Energies count from the surface before the step, with any arriving gas far away. An imaginary wavenumber is from DFT's curvature along a direction that the optimiser's model gave, so its size is roughly a lower limit. Stiff vibrations are the harmonic ones above 1300 cm⁻¹, of the atoms around the reacting bonds alone. A slab's gap and edges are those of the whole thin slab at its k-points, surface states and underside included, so they aren't the material's own. Where a molecule has no bound empty level, its LUMO is a state of its box. The dipole is the whole cell's, and is positive where its positive end is on top. Bader's charges are from VASP's smooth valence density, in basins that critic2 found, and in tests lay up to 0.23 e from those of our DFT code (about 6% of Si's, and 10% of H's). ", "in_order": [{"state": "the surface before the step", "is": "a minimum", "lengths_Å": {"Si81–O117": 1.62}, "stiff_vibrations_per_cm": [1469, 1485, 1501, 3005, 3083, 3107], "bonded_neighbours_Å": {"Si81": "O78 1.61, O117 1.62, O85 1.62, O57 1.62", "O117": "C121 1.43, Si81 1.62"}, "bader_charges_e": {"Si81": 3.24, "O117": -1.4}, "gap_eV": {"r²SCAN+rVV10": 6.24, "HSE06-D3(BJ)": 6.95}, "band_edges_from_the_vacuum_eV": {"r²SCAN+rVV10": {"highest_filled": -6.72, "lowest_empty": -0.48}, "HSE06-D3(BJ)": {"highest_filled": -7.59, "lowest_empty": -0.64}}, "dipole_e_Å": 0.73, "angles_deg": {"Si81–O117–C121": 123}}, {"state": "the first arriving gas", "is": "a molecule of HF", "lengths_Å": {"F137–H138": 0.92}, "stiff_vibrations_per_cm": [4055], "bonded_neighbours_Å": {"F137": "H138 0.92", "H138": "F137 0.92"}, "bader_charges_e": {"F137": -0.77, "H138": 0.77}, "homo_lumo_gap_eV": {"r²SCAN+rVV10": 9.72, "HSE06-D3(BJ)": 10.73}}, {"state": "the second arriving gas", "is": "a molecule of H₂O", "lengths_Å": {"O139–H140": 0.96}, "stiff_vibrations_per_cm": [1629, 3778, 3882], "bonded_neighbours_Å": {"O139": "H140 0.96, H141 0.96", "H140": "O139 0.96"}, "bader_charges_e": {"O139": -1.25, "H140": 0.62}, "homo_lumo_gap_eV": {"r²SCAN+rVV10": 7.19, "HSE06-D3(BJ)": 7.95}}, {"state": "the path's start", "is": "a minimum", "energy_eV": -1.21, "lengths_Å": {"Si81–F137": 4.24, "O139–H138": 1.51, "O117–H140": 1.8, "F137–H138": 0.98, "O139–H140": 0.98, "Si81–O117": 1.62}, "bonded_neighbours_Å": {"Si81": "O78 1.61, O57 1.62, O85 1.62, O117 1.62", "O117": "C121 1.44, Si81 1.62", "F137": "H138 0.98", "H138": "F137 0.98", "O139": "H141 0.97, H140 0.98", "H140": "O139 0.98"}, "bader_charges_e": {"Si81": 3.24, "O117": -1.4, "F137": -0.84, "H138": 0.77, "O139": -1.3, "H140": 0.67, "sum over the atoms from the gas": -0.04}, "gap_eV": {"r²SCAN+rVV10": 6.13, "HSE06-D3(BJ)": 7.1}, "dipole_e_Å": 0.35}, {"state": "saddle 1", "is": "a saddle", "energy_eV": -0.35, "lengths_Å": {"Si81–F137": 1.89, "O139–H138": 1.05, "O117–H140": 1.46, "F137–H138": 1.41, "O139–H140": 1.06, "Si81–O117": 1.71}, "angles_deg": {"H138–F137–Si81": 102, "O117–Si81–F137": 85, "F137–H138–O139": 149, "H140–O139–H138": 91, "O139–H140–O117": 155, "Si81–O117–H140": 104}, "imaginary_wavenumber_per_cm": 218, "bonded_neighbours_Å": {"Si81": "O85 1.63, O78 1.64, O57 1.70, O117 1.71, F137 1.89", "O117": "C121 1.44, Si81 1.71", "F137": "Si81 1.89", "H138": "O139 1.05", "O139": "H141 1.00, H138 1.05, H140 1.06", "H140": "O139 1.06"}, "bader_charges_e": {"Si81": 3.26, "O117": -1.35, "F137": -0.83, "H138": 0.71, "O139": -1.31, "H140": 0.67}, "gap_eV": {"r²SCAN+rVV10": 6.07, "HSE06-D3(BJ)": 6.74}, "dipole_e_Å": 0.9}, {"state": "intermediate 1", "is": "a minimum", "energy_eV": -0.52, "lengths_Å": {"Si81–F137": 1.71, "O139–H138": 0.97, "O117–H140": 1.05, "F137–H138": 2.13, "O139–H140": 1.46, "Si81–O117": 1.83}}, {"state": "intermediate 2", "is": "a minimum", "energy_eV": -0.56, "lengths_Å": {"Si81–F137": 1.64, "O139–H138": 0.97, "O117–H140": 1.0, "F137–H138": 2.21, "O139–H140": 1.65, "Si81–O117": 2.02}}, {"state": "saddle 2", "is": "a saddle", "energy_eV": -0.51, "lengths_Å": {"Si81–F137": 1.6, "O139–H138": 0.96, "O117–H140": 0.98, "F137–H138": 2.33, "O139–H140": 1.74, "Si81–O117": 2.5}, "angles_deg": {"H138–F137–Si81": 114, "O117–Si81–F137": 69, "F137–H138–O139": 126, "H140–O139–H138": 95, "O139–H140–O117": 163, "Si81–O117–H140": 100}, "bonded_neighbours_Å": {"Si81": "F137 1.60, O57 1.61, O78 1.62, O85 1.63", "O117": "H140 0.98, C121 1.42", "F137": "Si81 1.60", "H138": "O139 0.96", "O139": "H138 0.96, H141 0.98", "H140": "O117 0.98"}, "bader_charges_e": {"Si81": 3.26, "O117": -1.25, "F137": -0.85, "H138": 0.66, "O139": -1.3, "H140": 0.68}, "gap_eV": {"r²SCAN+rVV10": 5.42, "HSE06-D3(BJ)": 6.18}, "dipole_e_Å": 0.66}, {"state": "the path's end", "is": "a minimum", "energy_eV": -0.52, "lengths_Å": {"Si81–F137": 1.59, "O139–H138": 0.96, "O117–H140": 0.98, "F137–H138": 2.29, "O139–H140": 1.72, "Si81–O117": 2.84}, "bonded_neighbours_Å": {"Si81": "F137 1.59, O57 1.61, O78 1.61, O85 1.61", "O117": "H140 0.98, C121 1.42", "F137": "Si81 1.59", "H138": "O139 0.96", "O139": "H138 0.96, H141 0.98", "H140": "O117 0.98"}, "bader_charges_e": {"Si81": 3.26, "O117": -1.26, "F137": -0.85, "H138": 0.65, "O139": -1.29, "H140": 0.69}, "gap_eV": {"r²SCAN+rVV10": 5.24, "HSE06-D3(BJ)": 6.02}, "dipole_e_Å": 0.64}, {"state": "the surface after the step", "is": "a minimum", "lengths_Å": {"Si81–F137": 1.58}, "bonded_neighbours_Å": {"Si81": "F137 1.58, O78 1.61, O57 1.61, O85 1.61", "F137": "Si81 1.58"}, "bader_charges_e": {"Si81": 3.26, "F137": -0.84}, "gap_eV": {"r²SCAN+rVV10": 6.2, "HSE06-D3(BJ)": 7.0}, "band_edges_from_the_vacuum_eV": {"r²SCAN+rVV10": {"highest_filled": -6.76, "lowest_empty": -0.56}, "HSE06-D3(BJ)": {"highest_filled": -7.62, "lowest_empty": -0.63}}, "dipole_e_Å": 0.66}, {"state": "the first leaving gas", "is": "a molecule of CH₄O", "lengths_Å": {"O117–H140": 0.96}, "stiff_vibrations_per_cm": [1369, 1466, 1486, 1499, 2981, 3036, 3112, 3799], "bonded_neighbours_Å": {"O117": "H140 0.96, C121 1.42", "H140": "O117 0.96"}, "bader_charges_e": {"O117": -1.16, "H140": 0.61}, "homo_lumo_gap_eV": {"r²SCAN+rVV10": 6.37, "HSE06-D3(BJ)": 7.05}}, {"state": "the second leaving gas", "is": "a molecule of H₂O", "lengths_Å": {"O139–H138": 0.96}, "stiff_vibrations_per_cm": [1632, 3781, 3885], "bonded_neighbours_Å": {"H138": "O139 0.96", "O139": "H138 0.96, H141 0.96"}, "bader_charges_e": {"H138": 0.62, "O139": -1.23}, "homo_lumo_gap_eV": {"r²SCAN+rVV10": 7.19, "HSE06-D3(BJ)": 7.95}}]}, "structures": {"about": "Positions in Å of the reacting groups and the atoms that hold them, with the vacuum along +z. The minima and saddles are r²SCAN+rVV10's. The slab is periodic in its plane, so two bonded atoms may be printed a cell apart.", "the path's start": "O57 5.34 11.08 11.69; O78 3.85 13.09 12.41; Si81 5.17 12.25 12.79; O85 6.48 13.20 12.84; O117 4.91 11.66 14.28; C121 5.94 11.09 15.11; H125 6.18 10.08 14.77; H129 6.84 11.72 15.08; H133 5.56 11.07 16.13; F137 4.59 14.78 16.14; H138 3.94 14.07 15.97; O139 2.95 12.98 15.65; H140 3.50 12.37 15.12; H141 2.30 13.34 15.01", "saddle 1": "O57 5.43 11.30 11.68; O78 3.80 12.99 12.44; Si81 5.22 12.38 12.98; O85 6.64 13.16 12.87; O117 5.06 11.14 14.15; C121 6.12 10.91 15.09; H125 6.17 9.84 15.27; H129 7.08 11.24 14.68; H133 5.92 11.46 16.02; F137 4.90 13.54 14.44; H138 3.70 13.01 14.97; O139 3.13 12.18 15.27; H140 3.86 11.51 14.89; H141 2.36 12.04 14.65", "saddle 2": "O57 5.57 11.13 12.00; O78 4.07 13.24 12.40; Si81 5.35 12.42 12.94; O85 6.68 13.35 12.82; O117 3.53 10.95 13.82; C121 4.00 9.97 14.74; H125 3.36 9.09 14.73; H129 5.00 9.66 14.44; H133 4.05 10.38 15.75; F137 5.41 12.33 14.54; H138 3.52 13.17 15.61; O139 2.63 12.81 15.55; H140 3.03 11.60 14.37; H141 2.12 13.48 15.05", "the path's end": "O57 5.56 11.14 11.97; O78 4.09 13.24 12.39; Si81 5.40 12.44 12.89; O85 6.72 13.37 12.83; O117 3.30 10.85 13.97; C121 3.86 9.91 14.87; H125 3.30 8.97 14.84; H129 4.89 9.70 14.59; H133 3.85 10.30 15.89; F137 5.36 12.22 14.47; H138 3.60 13.22 15.55; O139 2.69 12.91 15.59; H140 2.96 11.60 14.51; H141 2.18 13.57 15.08"}, "run_times": ["search for the step's paths with the learned potential PET-MAD and D3(BJ) (141 atoms): 6,156 s on 16 vCPUs (AMD EPYC).", "starts for a second search with the learned potential PET-MAD and D3(BJ) (141 atoms): 389 s on 8 vCPUs (AMD EPYC).", "searches for saddles and their ends with a learned potential, and not DFT (141 atoms): 117 s on one shared H100.", "single points on a second search's paths with the learned potential PET-MAD and D3(BJ) (141 atoms): 199 s on 4 vCPUs (Intel Xeon).", "search for the lowest product with the learned potential PET-MAD and D3(BJ), 2 runs (138 to 141 atoms): 381 to 537 s each on 16 vCPUs (AMD EPYC).", "first guesses at the step's saddles with the learned potential PET-MAD and D3(BJ) (138 atoms): 239 s on 16 vCPUs (Intel Xeon).", "relaxations with a learned potential, and not DFT (132 atoms): 15 s on one shared H100.", "checks of the proposed structures with the learned potential PET-MAD and D3(BJ) (138 atoms): 84 s on 8 vCPUs (AMD EPYC).", "search for adsorbed complexes with the learned potential PET-MAD and D3(BJ), 2 runs (141 atoms): 1,366 to 1,670 s each on 16 vCPUs (AMD EPYC).", "single points of a molecule or a capped cluster in HSE06-D3(BJ), ωB97M-V, r²SCAN+rVV10, in a triple-zeta basis, in PySCF, 10 runs (2 to 17 atoms): 10 to 99 s each on 8 vCPUs (AMD EPYC).", "CCSD(T) of a molecule or a capped cluster in a triple-zeta basis, with MP2 in a quadruple-zeta one, in PySCF, 6 runs (2 to 12 atoms): 6 to 99 s each on 8 vCPUs (AMD EPYC).", "CCSD(T) of a molecule or a capped cluster in a triple-zeta basis, with MP2 in a quadruple-zeta one, in PySCF, 4 runs (17 atoms): 359 to 583 s each on 16 vCPUs (AMD EPYC, Intel Xeon)."]}